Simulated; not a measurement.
{"formula": "Zr5Al4", "space_group": "P6_3/mcm", "property": "Bader charges", "method": {"name": "r²SCAN, with Bader's analysis of the density", "program": "our DFT code", "known_error": "In our tests on over 100 crystals, our DFT code's and VASP's mean charges of an element differed by 0.01 e in the median, and by about 0.3 e at most, in perchlorates, where our DFT code's match a calculation with all the electrons."}, "notes": ["Sites are numbered by element in the order of the structure's list, and are given only where an element's atoms differ by 0.05 e or more.", "A Bader charge is not an oxidation state: in a salt it's usually smaller, and in an alloy it also counts how the atoms share the space.", "Our own script averages the atoms' charges, and gives any maximum of the density on a bond between two like atoms of a non-metal or metalloid to those atoms.", "Electrons between the atoms, as in an electride, count as an atom's unless the density has a maximum there."], "values": {"mean_charges_e": {"Zr": 0.84, "Al": -1.05}, "charges_of_unlike_sites_e": {"Zr1": 0.77, "Zr2": 0.88, "Al1": -0.76, "Al2": -1.14}, "mean_basin_volumes_Å3": {"Zr": 18.0, "Al": 22.2}}, "structure": {"cell": {"a": 8.441, "c": 5.794}, "sites": [["Zr", "4d", "1/3", "2/3", 0], ["Zr", "6g", 0.2902, 0, 0.25], ["Al", "2b", 0, 0, 0], ["Al", "6g", 0.63, 0, 0.25]], "relaxed_in": "r²SCAN", "starting_structure": "a calculated one from the Materials Project"}, "ground_state": {"method": "r²SCAN", "program": "our DFT code", "energy_above_hull_meV_per_atom": 64, "magnetic_order": "none"}, "run_times": {"this_property": ["Our DFT code, r²SCAN single point with Bader charges (18 atoms, 324 k-points): 12 s on 16 vCPUs (AMD EPYC)."]}}